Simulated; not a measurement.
{"formula": "CsOH·3H2O", "space_group": "P2_1/c", "property": "effective masses", "method": {"name": "r²SCAN+rVV10 without spin–orbit coupling or phonons, as the bare bands' conductivity masses, averaged over each edge's carriers at 300 K", "program": "The DFT code and BoltzTraP2 26.3.1", "known_error": "We have no test on bands as narrow as its holes', whose masses depend strongly on the functional, and whose real carriers often hop as small polarons, while in our tests the electrons' masses of 12 semiconductors were 8% off HSE06's."}, "notes": ["A carrier's mass is the harmonic mean over directions.", "The distance to the next band is the least at one k-point, among the states within 0.1 eV of the edge.", "Values are capped at 50 mₑ. A heavier mass is only rough, and the interpolation's noise can make it far too light.", "The remaining notes are on the crystal's structure and ground state.", "The gap in r²SCAN+rVV10 is typically 20 to 30% too narrow, by our tests."], "values": {"electron_mass_mₑ": 0.47, "electron_masses_by_direction_mₑ": {"at 9° from the normal to the ab plane": 0.44, "across that direction": 0.48}, "electron_density_of_states_mass_mₑ": 0.46, "effective_density_of_conduction_states_at_300_K_per_cm3": 7.9e+18, "conduction_bottom_at": "Γ", "distance_to_the_next_conduction_band_eV": 1.48, "hole_mass_mₑ": 9.3, "hole_masses_by_direction_mₑ": {"at 7° from the normal to the bc plane": 5.5, "along b": 7.5, "at 7° from c": "over 50"}, "hole_density_of_states_mass_mₑ": 11, "effective_density_of_valence_states_at_300_K_per_cm3": 9.5e+20, "valence_top_at": "Γ", "distance_to_the_next_valence_band_eV": 0.0}, "structure": {"cell": {"a": 8.597, "b": 5.923, "c": 12.125, "beta": 127.78}, "sites": [["Cs", "4e", 0.1822, 0.1578, 0.2428], ["O", "4e", 0.002, 0.7067, 0.0973], ["O", "4e", 0.2696, 0.6281, 0.4361], ["O", "4e", 0.3042, 0.5345, 0.111], ["O", "4e", 0.4957, 0.1831, 0.1369], ["H", "4e", 0.1129, 0.1207, 0.4807], ["H", "4e", 0.1152, 0.6448, 0.1048], ["H", "4e", 0.3013, 0.6491, 0.0518], ["H", "4e", 0.3419, 0.5129, 0.5102], ["H", "4e", 0.3532, 0.6577, 0.4073], ["H", "4e", 0.4294, 0.6295, 0.263], ["H", "4e", 0.4235, 0.1724, 0.6268]], "relaxed_in": "r²SCAN+rVV10", "starting_structure": "a measured one from the Crystallography Open Database"}, "ground_state": {"method": "r²SCAN+rVV10", "program": "dft", "energy_above_hull_meV_per_atom": 0, "magnetic_order": "none"}, "notes_on_the_results": {"notes": ["Holes, whose edge lies at Γ: 5.46 mₑ at 7° from the normal to the bc plane, 7.55 along b and 160 at 7° from c, with a harmonic mean of 9.32. Their density-of-states mass, with all bands and valleys, is 11.3 mₑ. At the edge's own wavevector, the next band lies 0.09 eV lower. Among the states within 0.1 eV of the edge, that vertical distance falls to zero.", "The remaining notes are on the crystal's structure and ground state.", "Its volume ends 6% smaller than in the measured structure from which it began. The calculation leaves out thermal and zero-point expansion."]}, "run_times": {"this_property": ["r²SCAN+rVV10 single point with band energies, 5 runs (48 atoms, 24 k-points): from 12 s (bands at 39 k-points) to 50 s (bands at 320 k-points) on 16 vCPUs (AMD EPYC), summing to 2.1 min.", "BoltzTraP2, band interpolation and Boltzmann transport (48 atoms, 9 bands, 396 irreducible k-points): 5 s on 4 vCPUs (AMD EPYC).", "Together these used 35 vCPU-minutes."]}}